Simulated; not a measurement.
{"subject": "Segregation of W in place of Ti to the (011) twin boundary of TiSi2 (C54)", "series": ["Guests in place of Ti at the (011) twin boundary of TiSi2 (C54), in which the guest changes", "W in place of Ti at the grain boundaries of TiSi2 (C54), in which the boundary changes"], "method": "Plane-wave PAW r²SCAN, at a cutoff of 360 eV, with no spin–orbit coupling, zero-point energy or entropy. The periodic cell has 192 sites and one guest for every 1.13 nm² of the boundary, 11.2 Å from its images. Its size is fixed, and its second boundary, whose atoms are held, is 12.0 Å away. The learned potential PET-MAD proposed forms at the boundary from 24 starts. r²SCAN relaxed 2 of those forms, mostly the likeliest to be lowest. The perfect crystal, in a cell of 96 sites, was searched likewise. Throughout, the perfect crystal included, the guest replaces one Ti atom. It may prefer another sort of site, which isn't compared here. A guest beside a vacancy wasn't tried, and a large one may lie lower there. Relaxations ran to 0.015 eV/Å, looser than the program's default, on 4 k-points with a Gaussian smearing of 0.25 eV. Each energy is a single point on 22 k-points, at a smearing of 0.15 eV, with a search for lower electronic states, extrapolated to no smearing. In those the program solves a few k-points and interpolates to the rest, which isn't its default, and the search's trials take a coarser mesh. The other cells' meshes are about as dense. The other methods are such single points on r²SCAN's lowest structures, scaled to their own volume of TiSi2: PBEsol (330 eV, lengths × 0.996) and RPBE (330 eV, lengths × 1.0114). Neighbours are an element's atoms up to 1.25 times as far as its nearest. A segregation energy is a form's energy less that of the guest's lowest form in the perfect crystal, so a negative one means that the boundary binds it. Whether the guest would dissolve or precipitate isn't tested.", "known_errors": "In our tests on 6 cases in conducting compounds, twice the area moved the lowest segregation energy by 0.03 eV on average (3% of the mean size, and at most 0.05 eV), and the change in the work of separation by 0.02 eV on average (2% of the mean size, and at most 0.03 eV). Harder searches on other potentials found a form over 0.05 eV lower, in the bulk or at the boundary, in 1 of 20 random cases, and on the faces in 1 of 20. The wider cells were of NiAl, RuAl and TiN, the searches were in those, ZrN and TaN, and neither had a silicide or an antisite.", "lab_check": "Too few measurements could be compared to pass or fail our segregation energies in conducting compounds. Against the only one, a loosely measured free energy in NiAl, r²SCAN bound the guest too strongly, by 438% of the measured size.", "clean_boundary": {"method": "r²SCAN", "crystal": "C54", "disorientation_deg": 88.03, "energy_J_m2": 0.273, "excess_volume_A": 0.12, "work_of_separation_J_m2": 3.71, "roomiest_hole_radius_A": 2.19, "roomiest_hole_radius_in_the_bulk_A": 1.74, "repeat_in_coincidence_cells": 1, "found_by": "A search of 1,394 trials on interatomic potentials, ranked by the learned PET-MAD, varied the grains' slide, the boundary's number of atoms and its repeat, at the crystal's composition. r²SCAN relaxed the lowest candidates, and this is the lowest of those that ended soundly, or the simplest that ties with it."}, "in_the_perfect_crystal": [{"form": "in place of Ti", "r²SCAN": {"site_without_the_guest": {"neighbours": "10 Si at a mean 2.67 Å and 4 Ti at a mean 3.19 Å", "Voronoi_volume_A3": 14.0}, "guest_to_neighbours_A": {"Si": [2.56, 2.56, 2.56, 2.56, 2.75, 2.75, 2.75, 2.75, 2.77, 2.78], "Ti": [3.18, 3.19, 3.19, 3.19]}, "guest_Voronoi_volume_A3": 14.1, "largest_move_of_the_host_A": 0.04, "guest_Bader_charge_e": 0.14}}], "at_the_boundary": [{"form": "in place of Ti, 3.0 Å from the plane (the tightest site)", "such_places_per_nm2": 14.13, "r²SCAN": {"site_without_the_guest": {"neighbours": "10 Si at a mean 2.66 Å and 4 Ti at a mean 3.21 Å", "Voronoi_volume_A3": 13.9}, "guest_to_neighbours_A": {"Si": [2.5, 2.55, 2.56, 2.58, 2.65, 2.72, 2.76, 2.78, 2.79, 2.79], "Ti": [3.18, 3.2, 3.21, 3.23]}, "guest_Voronoi_volume_A3": 14.0, "largest_move_of_the_host_A": 0.04, "guest_Bader_charge_e": 0.13, "segregation_energy_eV": 0.09}}, {"form": "in place of Ti, on the plane (the roomiest site)", "such_places_per_nm2": 7.07, "r²SCAN": {"site_without_the_guest": {"neighbours": "10 Si at a mean 2.71 Å and 4 Ti at a mean 3.23 Å", "Voronoi_volume_A3": 15.1}, "guest_to_neighbours_A": {"Si": [2.56, 2.57, 2.59, 2.59, 2.74, 2.75, 2.8, 2.8, 2.84, 2.84], "Ti": [3.17, 3.24, 3.24, 3.26]}, "guest_Voronoi_volume_A3": 15.0, "largest_move_of_the_host_A": 0.04, "guest_Bader_charge_e": 0.27, "segregation_energy_eV": 0.28}}], "lowest_form": {"segregation_energy_eV": {"r²SCAN": 0.09, "PBEsol": 0.09, "RPBE": 0.08}, "agreement": "The methods agree on the sign. In r²SCAN, PBEsol and RPBE the guest prefers the bulk. They span 0.01 eV, or 11% of the largest."}, "cohesion": {"method": "The cell is parted at the weakest cut that was found for the clean boundary (others may be as weak) by 13 Å of vacuum, with a dipole correction, and relaxed. The change in the work of separation is the guest's energy on the faces less that in its lowest form at the boundary (Rice and Wang's measure), so a positive one strengthens it and a negative one embrittles it. This is ideal brittle parting, with no plasticity, and it matters only as far as the guest gathers there. r²SCAN relaxed 3 of the potential's forms on the faces.", "lab_check": "Too few measurements could be compared to pass or fail our changes to cohesion in conducting compounds. r²SCAN had the right sign for 0 of 2 guests that mechanical tests find to strengthen NiAl's boundaries, or for 2 of 2 with the guest left where the cut finds it. No other compound was checked.", "with_the_guest_in_its_lowest_form_on_or_just_under_either_face": {"form": "in place of Ti, 4.2 Å beneath the outermost plane of a face that ends in Si", "r²SCAN": {"site_without_the_guest": {"neighbours": "10 Si at a mean 2.66 Å and 4 Ti at a mean 3.20 Å", "Voronoi_volume_A3": 13.9}, "guest_to_neighbours_A": {"Si": [2.52, 2.54, 2.55, 2.55, 2.71, 2.73, 2.75, 2.77, 2.77, 2.79], "Ti": [3.16, 3.18, 3.22, 3.23]}, "guest_Voronoi_volume_A3": 14.0, "largest_move_of_the_host_A": 0.23, "guest_Bader_charge_e": 0.11, "change_in_work_function_eV": -0.01, "segregation_energy_eV": -0.01}, "change_in_work_of_separation_eV_per_guest": {"r²SCAN": -0.1, "PBEsol": -0.11, "RPBE": -0.11}, "at_this_coverage": {"r²SCAN": {"J_m2": -0.01, "percent_of_the_clean_work": -0.4}}, "agreement": "The methods agree on the sign. In r²SCAN, PBEsol and RPBE it lowers the work of separation of the boundary. They span 0.01 eV, or 9% of the largest."}, "with_the_guest_left_where_that_cut_finds_it": "the same form"}, "structure": {"about": "The lowest form at the boundary, relaxed in r²SCAN, in Å, from the guest outwards. The boundary is normal to z.", "cell": [[9.558, 5.923, 0.0], [-9.558, 5.923, 0.0], [0.0, 0.0, 23.911]], "atoms": "W 0.00 0.00 0.00; Si 1.26 -1.06 1.88; Si -1.20 2.05 -0.93; Si 1.23 0.98 -2.02; Si -1.18 -2.06 1.00; Si 0.01 1.89 1.87; Si -2.37 -0.94 -0.97; Si -2.39 0.91 1.03; Si 2.43 -0.95 -0.96; Si 2.42 0.93 1.02; Si 0.01 -1.95 -2.00; Ti -1.17 0.09 -2.95; Ti 1.22 2.95 -0.01; Ti 1.22 -2.96 -0.01; Ti -1.13 -0.15 3.02; Si -3.56 -1.09 1.87; Si -1.17 3.88 1.02; Si 1.22 -0.83 -3.91; Si -1.18 -3.90 -0.95; Si -3.56 1.01 -2.00; Si 3.60 2.02 -0.96; Si 3.61 -2.04 1.03; Si 0.02 3.97 -2.00; Si 0.02 -4.04 1.87; Si 0.01 2.13 -3.91; Si 1.23 -1.07 4.18; Si 0.00 1.87 4.18; Ti -3.55 2.95 0.00; Ti -3.55 -2.96 -0.01; Ti 3.60 0.09 -2.95; Ti 3.63 -0.14 3.01; Ti -2.36 -2.87 -2.95; Ti 2.36 2.81 3.01; Ti 2.41 -2.87 -2.95; Ti -4.77 -0.01 -0.01; Ti -2.41 2.81 3.02; Ti 4.78 -0.01 -0.01; Ti -2.37 3.05 -2.96; Ti 2.41 3.05 -2.95; Ti 2.37 -3.11 3.02; Ti -2.41 -3.10 3.02; Si 1.23 4.85 1.87; Si -3.56 -0.83 -3.91; Si -1.18 -1.84 -4.96; Si 1.22 -4.92 -2.00; Si 0.02 -3.80 -3.92; Si -4.78 1.88 1.87; Si 4.79 1.89 1.87; Si -4.77 -1.95 -2.01; Si -1.17 -2.04 5.02; Si 4.80 -1.95 -2.00; Si -3.55 -1.08 4.17; Si -2.36 1.12 -4.96; Si -2.38 0.92 5.01; Si 2.42 1.11 -4.96; Si 2.41 0.92 5.02; Si 0.00 -4.04 4.17; Ti 0.01 0.19 -5.91; Ti 0.01 5.92 -0.01; Ti 0.00 -0.01 6.05; Si -5.96 2.02 -0.96; Si -5.95 -2.04 1.02; Si 6.00 -1.08 1.87; Si 3.60 -1.84 -4.95; Si 5.99 1.01 -2.00; Si -1.17 3.88 5.01; Si 3.61 -2.04 5.01; Si 1.23 4.84 4.17; Si -4.76 2.13 -3.91; Si -1.19 4.08 -4.95; Si 1.22 5.10 -3.91; Si 4.79 2.13 -3.91; Si -4.77 1.88 4.18; Si 4.78 1.88 4.17; Ti 1.23 -2.77 -5.90; Ti -5.91 -0.14 3.02; Ti -5.95 0.09 -2.95; Ti 1.23 3.15 -5.90; Ti 1.23 2.96 6.04; Ti 1.23 -2.96 6.04; Si 6.00 -0.83 -3.91; Si -7.14 -0.94 -0.96; Si -7.15 0.92 1.02; Si 7.18 0.92 1.02; Si 7.19 -0.93 -0.96; Si -2.38 -0.74 -6.94; Si -1.18 2.02 7.00; Si -1.17 2.22 -6.94; Si 2.40 -0.74 -6.94; Si 6.01 -1.08 4.17; Ti -3.55 -2.77 -5.90; Si -2.36 -0.94 7.00; Si 2.42 -0.94 7.00; Ti -3.55 3.15 -5.90; Ti -4.77 0.19 -5.90; Ti 4.79 0.19 -5.90; Ti -3.55 2.96 6.05; Ti -3.55 -2.97 6.04; Ti -4.77 -0.01 6.05; Ti 4.78 -0.01 6.05; Si -1.17 -3.70 -6.94; Si 0.01 -1.70 -7.78; Si -5.96 -1.85 -4.95; Si 1.23 1.26 -7.78; Si -5.95 -2.05 5.01; Si -1.18 -3.90 7.00; Si 3.60 2.02 7.00; Si 3.61 2.22 -6.94; Si 1.22 1.01 8.04; Ti 0.01 -5.74 -5.90; Si 0.02 -1.95 8.04; Ti 0.00 5.91 6.04; Si -3.55 1.26 -7.78; Si -7.14 1.12 -4.95; Si -7.16 0.92 5.01; Si 7.18 0.92 5.01; Si 7.19 1.12 -4.95; Si 0.01 4.22 -7.78; Si -3.56 1.01 8.04; Ti 8.38 0.09 -2.95; Ti 8.42 -0.14 3.01; Si 0.02 3.97 8.04; Ti -1.13 0.32 -8.93; Ti -1.18 0.09 9.00; Si 1.23 -4.66 -7.78; Si -4.77 -1.70 -7.78; Si 4.79 -1.70 -7.78; Si -5.95 2.22 -6.94; Si -5.96 2.02 7.00; Si 1.22 -4.91 8.04; Si -4.76 -1.95 8.04; Si 4.79 -1.95 8.04; Ti 2.37 -2.64 -8.93; Ti -2.41 -2.64 -8.93; Ti 3.64 0.32 -8.93; Ti 3.60 0.09 9.00; Ti -2.37 -2.87 9.00; Ti 2.41 -2.87 9.00; Ti -2.37 3.05 9.00; Ti 2.41 3.05 9.00; Ti 2.37 3.28 -8.93; Ti -2.41 3.28 -8.93; Si 6.01 1.26 -7.78; Si -7.15 -0.74 -6.94; Si 7.18 -0.74 -6.94; Si -7.14 -0.94 7.00; Si 1.22 -0.83 9.95; Si 7.20 -0.94 7.00; Si 6.00 1.01 8.04; Si 0.02 2.13 9.95; Si 0.01 -1.70 -10.09; Si 1.23 1.26 -10.09; Si -3.56 -0.83 9.95; Si 0.02 -3.79 9.95; Ti -5.91 0.32 -8.93; Si -3.55 1.26 -10.09; Ti -5.96 0.09 9.00; Si 0.01 4.22 -10.09; Si 1.23 -4.66 -10.09; Si -2.38 -0.74 -10.93; Si -1.17 2.22 -10.93; Si 2.40 -0.74 -10.93; Si -1.18 -1.84 11.00; Si -4.76 2.13 9.95; Si 1.22 5.09 9.95; Si 4.80 2.13 9.95; Si -4.77 -1.70 -10.09; Si 4.79 -1.70 -10.09; Si -2.36 1.12 11.00; Si 2.42 1.12 11.00; Si -1.17 -3.70 -10.93; Si 6.00 -0.83 9.95; Si 3.60 -1.84 11.00; Si 3.61 2.22 -10.93; Si -1.18 4.08 11.00; Si 6.01 1.26 -10.09; Ti 0.01 0.18 11.95; Ti 8.42 0.32 -8.93; Ti 8.38 0.09 9.00; Ti 1.23 -2.77 11.95; Ti 1.23 3.15 11.95; Si -5.95 2.22 -10.93; Si -5.96 -1.84 11.00; Ti -3.55 -2.77 11.95; Ti -3.55 3.15 11.95; Ti -4.77 0.18 11.95; Ti 4.79 0.18 11.95; Si -7.15 -0.74 -10.93; Si 7.18 -0.74 -10.93; Si -7.14 1.12 11.00; Si 7.20 1.12 11.00; Ti 0.01 -5.74 11.95"}, "run_times": ["relaxations with the learned potential PET-MAD, which propose the guest's sites, 3 runs (96 to 192 atoms): 42 to 229 s each on 16 vCPUs (AMD EPYC, Intel Xeon).", "r²SCAN relaxation, 12 runs (96 to 192 atoms): 70 to 1,740 s each on 8 vCPUs (AMD EPYC, Intel Xeon).", "r²SCAN single point, with a search for lower electronic states, in the DFT code, 2 runs (96 atoms): 284 to 409 s each on 8 vCPUs (AMD EPYC).", "PBEsol stresses of the perfect crystal, for its lattice, in the DFT code (6 atoms): 76 s on 16 vCPUs (AMD EPYC).", "PBEsol single point, with a search for lower electronic states, in the DFT code, 2 runs (96 atoms): 201 to 220 s each on 8 vCPUs (AMD EPYC).", "RPBE stresses of the perfect crystal, for its lattice, in the DFT code (6 atoms): 59 s on 16 vCPUs (AMD EPYC).", "RPBE single point, with a search for lower electronic states, in the DFT code, 2 runs (96 atoms): 164 to 186 s each on 8 vCPUs (AMD EPYC, Intel Xeon).", "r²SCAN single point, with a search for lower electronic states, in the DFT code, 3 runs (192 atoms): 31 to 33 s each on one H100.", "PBEsol single point, with a search for lower electronic states, in the DFT code, 3 runs (192 atoms): 24 to 33 s each on one H200.", "PBEsol single point, with a search for lower electronic states, in the DFT code (192 atoms): 21 s on one H100.", "RPBE single point, with a search for lower electronic states, in the DFT code, 4 runs (192 atoms): 22 to 32 s each on one H200.", "r²SCAN single point, with a search for lower electronic states, in the DFT code, 3 runs (192 atoms): 49 to 50 s each on one H200."]}